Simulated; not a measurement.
{"formula": "LaCuHf2N4", "space_group": "Cmcm", "property": "point defect", "of": {"defect": "Hf on La's site"}, "method": {"name": "r²SCAN supercell at one k-point, searched from several starting structures in PBEsol, corrected for its size, and set against HSE06's band edges", "program": "VASP 6.6.1, with our DFT code for the band edges and the permittivity, and pydefect 0.10.1 for the correction"}, "notes": ["Only the nearest neighbours are listed, so longer bonds may be left out."], "caution": "Some of these results are doubtful; see the notes after them.", "structure": {"cell": {"a": 3.302, "b": 10.955, "c": 11.208}, "sites": [["La", "4c", 0, 0.1028, 0.25], ["Cu", "4c", 0, 0.8375, 0.25], ["Hf", "8f", 0, 0.3657, 0.0556], ["N", "4a", 0, 0, 0], ["N", "4c", 0, 0.4417, 0.25], ["N", "8f", 0, 0.2634, 0.6051]], "relaxed_in": "r²SCAN", "starting_structure": "a calculated one from the Alexandria database"}, "values": {"host_band_gap_eV": 1.01, "stable_charges": [1, 0], "further_charges_may_be_stable": true, "transition_levels": [{"charges": "+1/0", "above_valence_band_eV": 1.0, "below_conduction_band_eV": 0.0, "kind": "shallow donor"}], "formation_energy_with_fermi_level_at_valence_band_top_eV": {"+1": 1.25, "0": 2.26}, "formation_energy_with_fermi_level_in_mid_gap_eV": 1.76, "growth_for_these_energies": {"chemical_potentials_from_elements_at_0_K_eV": {"Hf": -4.55, "La": -2.98}, "in_equilibrium_with": ["the phases into which the crystal would decompose, in its place", "solid LaN₂ from OQMD", "solid LaHf₃N₅ from our own calculations", "solid LaN from our own calculations"]}}, "ground_state": {"method": "r²SCAN", "program": "our DFT code", "energy_above_hull_meV_per_atom": 38, "magnetic_order": "none"}, "notes_on_the_results": {"notes": ["Charges from +1 to −1 were calculated, in a supercell of 80 atoms whose images lie 9.9 Å apart. There, at one mean-value k-point, away from Γ, VASP relaxed ten defect structures with PBEsol, and then, with r²SCAN, the best at each charge that the defect held. A relaxation stops, often at its first step in the second functional, once it is predicted to gain under 4 meV more in the first or 8 meV in the second, and that gain is counted. One that runs out of steps may have up to 50 meV left. The size correction (after Kumagai and Oba) uses a static permittivity of 37 to 90 by axis, from our DFT code's perturbation theory with r²SCAN. That functional gives this crystal a direct gap of only 0.50 eV, so the permittivity is a rough one, from a coarse k-mesh that avoids the points of high symmetry.", "Aligned by the mean electrostatic potential, HSE06's valence-band top lies 0.56 eV below r²SCAN's, and its conduction-band bottom level with r²SCAN's, whose gap is 0.45 eV with the supercell's settings. These values leave out spin–orbit coupling, which hardly changes the ground state's gap. Unless it is said below, a deep level stays put while those edges move, so its depth changes by that edge's shift.", "The level (+1/0) is shallow: no deeper state of its electron was found by a search that began in PBEsol, and a hydrogen-like model with a calculated band mass of 0.78 free-electron masses binds it by under 0.01 eV.", "At a charge of +1, it has 5 N at 2.08 to 2.34 Å and 1 Cu at 2.75 Å, where La had 6 N at 2.42 to 2.74 Å and 1 Cu at 2.91 Å (of which 2 N are now 3.48 Å away), and lies 0.8 Å off the site.", "By these energies the crystal can't form from N₂ at 1000 K and 1 bar (−1.03 eV for N), so, of the growths that its competing phases allow, the one that needs the least of that gas is taken, whether or not it is the best. These energies put the crystal 38 meV per atom above its competing phases of other formulas, so it is taken as level with them, which narrows the chemical potentials' range or fixes them.", "Where Hf has a partly filled d or f shell, its levels are less sure, since r²SCAN misplaces such a shell. At a charge of −1 the extra electrons spread widely from each of the search's usual starting structures that settled in PBEsol, whose conduction band lies too low. So four distorted starting structures were relaxed again at a k-point where that band lies 0.35 eV higher. None gave a settled structure with those electrons localised in the gap. A DX centre isn't ruled out.", "The remaining notes are on the crystal's structure and ground state.", "In r²SCAN, a gap as narrow as this crystal's is often half the real one, or less."], "on_the_method": {"known_error": "This sort of defect wasn't checked systematically, but donors' levels deeper than 0.1 eV were 0.4 eV from measured ones on average, and anion vacancies' 0.6 eV; formation energies were 0.5 eV off for Schottky and Frenkel pairs, nearly all in halides, and a like calculation of neutral oxygen vacancies was 0.8 eV off."}}, "run_times": {"this_property": ["Our DFT code, r²SCAN single point (16 atoms, 48 k-points): 12 s on 4 vCPUs (AMD EPYC).", "Our DFT code, HSE06 single point with band energies (16 atoms, 96 k-points, bands at 2 k-points): 3.9 min on 16 vCPUs (AMD EPYC).", "Our DFT code, r²SCAN single point with band energies (16 atoms, 96 k-points, bands at 4 k-points): 17 s on 4 vCPUs (AMD EPYC).", "Our DFT code, r²SCAN DFPT permittivity and Born charges with their ground state (16 atoms, 40 k-points): 3.6 min on 16 vCPUs (AMD EPYC).", "Our DFT code, r²SCAN DFPT Γ-point phonons with their ground state (16 atoms, 40 k-points): 23 min on 16 vCPUs (AMD EPYC).", "pydefect, finite-size charge corrections, 9 runs: 2 to 4 s each on 4 vCPUs (Intel Xeon), summing to 23 s.", "Its runs, timed or not, include those on the perfect crystal, and any on an element, but not those behind its hull of competing phases."]}}